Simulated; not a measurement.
{"formula": "Pb2(VO)3(SeO3)5", "space_group": "Pnma", "property": "the gap and the moments in a hybrid functional", "method": {"name": "a hybrid functional, starting from the crystal as relaxed in r²SCAN+U (U = 1 eV on V)", "program": "dft", "settings": {"hybrid": "r2SCAN0"}, "run_in": "r²SCAN0", "as_run": ["The DFT code calculated the crystal as relaxed in r²SCAN+U, with no atom moved and in its magnetic order, in r²SCAN0, which has 25% exact exchange at every range, with the rest of exchange and correlation from r²SCAN."], "in_general": "Bands and any moments are made self-consistent in the hybrid from the ground state's magnetic order, with atoms held and without spin–orbit coupling. The less a crystal screens, the more exact exchange it needs. In our tests against 125 nonmagnetic solids' measured gaps, HSE06 was mostly nearer where PBE0 gave under 5 eV, which averaged 0.5 too wide. PBE0 was nearer above. Beyond 6.5 eV both fell short. The DFT code gives the levels and the moments, and our own scripts find the band edges among them.", "caveats": ["Spin–orbit coupling, which is left out, may narrow this gap. In our tests on 186 insulators with lead, pooled over methods from PBE and r²SCAN to hybrids and G₀W₀, it took 0.3 eV off the gap in the median, and up to 1.4."]}, "notes": ["The DFT code calculated the crystal as relaxed in r²SCAN+U, with no atom moved and in its magnetic order, in r²SCAN0, which has 25% exact exchange at every range, with the rest of exchange and correlation from r²SCAN."], "values": {"band_gap_by_r²SCAN0_in_eV": 5.1}, "structure": {"cell": {"a": 17.003, "b": 10.741, "c": 9.064}, "sites": [["Pb", "4c", 0.1908, 0.25, 0.1215], ["Pb", "4c", 0.2824, 0.25, 0.6416], ["V", "4c", 0.4776, 0.25, 0.5206], ["V", "8d", 0.1575, 0.5068, 0.4697], ["Se", "4c", 0.0616, 0.25, 0.601], ["Se", "8d", 0.0462, 0.0195, 0.1831], ["Se", "8d", 0.1862, 0.5205, 0.824], ["O", "4c", 0.04, 0.25, 0.7796], ["O", "4c", 0.4292, 0.25, 0.3681], ["O", "8d", 0.0573, 0.1159, 0.0324], ["O", "8d", 0.085, 0.6012, 0.4588], ["O", "8d", 0.0901, 0.6127, 0.1169], ["O", "8d", 0.1211, 0.0855, 0.2825], ["O", "8d", 0.1298, 0.1299, 0.603], ["O", "8d", 0.215, 0.5656, 0.649], ["O", "8d", 0.2423, 0.6227, 0.919], ["O", "8d", 0.2492, 0.6014, 0.3612]], "relaxed_in": "r²SCAN+U (U = 1 eV on V)", "starting_structure": "a measured one from the Crystallography Open Database"}, "notes_on_the_results": {"notes": ["Band gap (r²SCAN0): 5.10 eV, direct, at Γ. Spin–orbit coupling, which is left out, may narrow this gap. In our tests on 186 insulators with lead, pooled over methods from PBE and r²SCAN to hybrids and G₀W₀, it took 0.3 eV off the gap in the median, and up to 1.4. r²SCAN+U's own gap is 2.36 eV, and direct.", "Moments in r²SCAN0: V1 0.75 (0.72 before), V2 0.74 (0.71 before), O2 0.15 (0.13 before) μB, with a net moment of 0.00 μB per formula unit."]}, "run_times": {"this_calculation": ["r²SCAN0 single point with band energies (112 atoms, 4 k-points, bands at 1 k-point, spin-polarised): 8.6 min on 32 vCPUs (AMD EPYC)."]}}